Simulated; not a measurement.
{"kind": "the pinning of a ferroelectric domain wall by a point defect", "material": "ZnO", "phase": "wurtzite (P6₃mc), whose non-polar parent has flat hexagonal layers. That phase is assumed, and needn't be the stable one, nor switch in practice", "condition": "on its own relaxed lattice", "wall": "180° wall on (21-30), an IDB* with a kink every 2½ cells, whose step moves those kinks", "defect": "Ce in place of Zn, with a charge of +2", "site": "at (0.333, 0.667, 0) of the non-polar parent's cell", "method": "Plane-wave PAW DFT at 0 K, with no applied field and no zero-point energy, in our DFT code, whose builds are named with the runs below. The main method is r²SCAN+rVV10, on whose forces the structures were relaxed. The periodic cell has 216 sites and two walls, and is 29 Å long. Its vectors are held at the clean cell's, midway through a step. The defect repeats every 8.5 Å along the wall, one to 89 Å², and every energy is for that area. A uniform background balances its charge, with no correction. Its images make a charged sheet, whose field can attract a wall that is more polarisable than a domain. One wall was put at 8 places, 1.1 Å apart. At each, the defect began on its own site, wherever the switching had carried that, and its diffusion wasn't searched. Deep in a domain the defect lies 8.8 Å or more from either wall. Each time DFT relaxed it, the learned potential PET-MAD then relaxed 11 shaken copies, and DFT tried the lowest other forms that it found, and those from the wall's other places, if any. A wall's stated distance leaves out any slide or lean of under a fifth of a step. At its lowest place, the host's moves and any empty site count from a clean cell whose wall lies only about there, which can shift them by 0.1 Å or more. A climbing elastic band joins each place to the next. It began on the clean wall's path, and on another too where PET-MAD found a lower one from other orders of the moving rows. The values in r²SCAN, PBEsol, LDA and HSE06 are single points on the main method's structures, stretched to each one's own lattice, which tend to agree better than separate relaxations would. Our DFT code's energies are on a shifted 2×2×1 k-mesh, at a cutoff of 540 eV (510 in HSE06). Its search for lower electronic states was on for each of those points. They began as closed shells, and all of the main method's were also tested with spin.", "numerical_checks": "For 55 cases in AlN, GaN and ZnO, a cell of 1.5 or 2 times the area, with longer columns, changed 54 bindings by 0.012 eV on average (7% of their mean size, and 0.15 eV at most, though some under 0.04 eV rose by half or more), and one by 0.22 eV, or 46% (GaN's N vacancy with a charge of +3, which took another form in the wider cell). But the barrier through the defect, less the clean wall's, fell in 46 of the 47 that have one, on average by about 100% of its mean size, and in nine enough to change its sign. For three defects in PbTiO₃, at 2.25 times the area, those two changes were 27% and 87%. For six at HfO₂'s Pbca wall, at twice the area, they were 7% and 104%, and for a charged vacancy the second changed sign. At another of HfO₂'s (010) walls three bindings fell by 8 to 38%, most for a charged vacancy that had held the wall partway through a step. So barriers, and such bindings, hold only for the cell that is named. Other walls of fluorites, and the niobates, hadn't been compared so. In 16 cases VASP's bindings on the same structures differed by 4% on average. Three times as many shaken copies changed none of 15 defects in AlN, HfO₂ and PbTiO₃ by over 1 meV, but shakes can miss a lower form altogether. Only fluorites can have had such starts, and the method says if they did. ", "series": ["The 180° wall on (21-30), an IDB* with a kink every 2½ cells, whose step moves those kinks, in ZnO, on its own relaxed lattice, with a defect at (0.333, 0.667, 0) of the non-polar parent's cell, in a supercell of 216 sites, changing the defect"], "lab_check": "No measured barrier or binding energy was found, nor any directly measured wall energy, so those are unchecked. The main method met five of six marks on walls' structure and gap, which were set beforehand. At GaN's (10-10) wall one domain's Ga layers lie 7.5 pm along c from the other's N layers, against a measured 8 ± 1 (7% less), and the wall expands by 4.7 pm, against 0 ± 4, which is the miss (1.7% of the planes' spacing; Labat et al., doi:10.1021/acsnano.5b03857). That plane is lower than (11-20), as is seen. The gap there is unchanged within 0.4%, where luminescence suggests a fall of 0.55% (arXiv:1607.04036). That met its mark only barely, so small changes of a gap shouldn't be trusted. In GaN with 31% Sc, the steps between facing columns are 2% larger for the metals, and 15% smaller for N, than those imaged in a film that its authors modelled at that share (arXiv:2312.08645).", "doubts": ["Some of these results are doubtful; see the notes after them."], "frame": "The wall lies in the xy plane, with the domain A above it and B below, and a step moves it upwards, so that B grows. From the non-polar parent, A's cations are shifted against its anions towards +x, and B's towards −x, and at a 90° wall both towards +z as well. A row is a line of atoms along x.", "meanings": "The binding energy is how far the lowest of the wall's places lies below the defect deep in the domain that it prefers. It's about zero or negative for a defect that repels the wall. The highest climb is the largest rise from any place to a later one as the wall passes, where steps beyond those calculated are taken to have the clean barrier.", "binding_energy_eV": {"r²SCAN+rVV10": 0.253, "r²SCAN": 0.247, "PBEsol": 0.27, "LDA": 0.274, "HSE06": 0.24}, "energy_deep_in_B_less_that_deep_in_A_eV": {"r²SCAN+rVV10": 0.0, "r²SCAN": 0.0, "PBEsol": 0.001, "LDA": 0.004, "HSE06": -0.007}, "clean_wall's_barrier_eV": {"r²SCAN+rVV10": 0.491, "r²SCAN": 0.486, "PBEsol": 0.482, "LDA": 0.524, "HSE06": 0.486}, "barrier_of_the_step_through_the_defect_upwards_and_downwards_eV": {"r²SCAN+rVV10": [0.064, 0.065], "r²SCAN": [0.066, 0.068], "PBEsol": [0.075, 0.076], "LDA": [0.089, 0.089], "HSE06": [0.056, 0.06]}, "highest_climb_to_pass_the_defect_upwards_and_downwards_eV": {"r²SCAN+rVV10": [0.745, 0.758], "r²SCAN": [0.734, 0.746], "PBEsol": [0.753, 0.757], "LDA": [0.802, 0.806], "HSE06": [0.726, 0.755]}, "agreement": "The methods agree on the sign of the defect's binding energy to the wall, and span 12% of the largest value. The methods agree on the sign of the barrier of the step through the defect, as the mean of its two directions, less the clean wall's, and span 7% of the largest value. The methods agree on the sign of the highest climb to pass the defect, in the harder direction, less the clean wall's barrier, and span 8% of the largest value.", "as_the_wall_passes": {"states": ["defect deep in A", "wall 3.5 Å below the defect", "top of band 1", "wall 2.5 Å below the defect", "top of band 2", "wall 1.4 Å below the defect", "top of band 3", "wall 0.3 Å below the defect", "top of band 4", "wall 0.7 Å above the defect", "top of band 5", "wall 1.8 Å above the defect", "top of band 6", "wall 2.8 Å above the defect", "top of band 7", "wall 3.9 Å above the defect", "defect deep in B"], "energies_eV": {"r²SCAN+rVV10": [0.0, 0.044, 0.505, 0.014, 0.312, -0.19, 0.286, -0.252, -0.188, -0.253, 0.221, -0.071, 0.46, -0.004, 0.479, 0.022, 0.0], "r²SCAN": [0.0, 0.039, 0.498, 0.011, 0.303, -0.196, 0.282, -0.246, -0.18, -0.248, 0.224, -0.07, 0.456, -0.006, 0.473, 0.017, 0.0], "PBEsol": [0.0, 0.031, 0.487, 0.003, 0.263, -0.225, 0.247, -0.269, -0.194, -0.27, 0.193, -0.071, 0.445, -0.012, 0.465, 0.012, 0.001], "LDA": [0.0, 0.035, 0.532, 0.014, 0.307, -0.223, 0.286, -0.274, -0.185, -0.274, 0.228, -0.062, 0.496, -0.003, 0.509, 0.016, 0.004], "HSE06": [0.0, 0.044, 0.507, 0.005, 0.291, -0.208, 0.282, -0.243, -0.187, -0.247, 0.228, -0.075, 0.453, -0.01, 0.479, 0.018, -0.007]}}, "in_r²SCAN+rVV10": {"clean_wall_energy_mJ_per_m2": 209, "single_domain": {"lattice_Å": {"a": 3.226, "c": 5.195}, "change_of_polarisation_as_the_wall_passes_by_Berry_phases_µC_per_cm2": 170.3}, "deep_in_A": {"Ce in place of Zn": {"distances_to_the_nearest_counter_ions_Å": [2.12, 2.12, 2.13, 2.19, 2.81], "Bader_charge": 2.3}, "furthest_move_of_a_host_atom": "O, by 0.34 Å"}, "deep_in_B": {"Ce in place of Zn": {"distances_to_the_nearest_counter_ions_Å": [2.12, 2.12, 2.13, 2.18, 2.8], "Bader_charge": 2.3}, "furthest_move_of_a_host_atom": "O, by 0.34 Å"}, "at_the_lowest_of_the_wall's_places": {"Ce in place of Zn": {"distances_to_the_nearest_counter_ions_Å": [2.11, 2.13, 2.14, 2.28, 2.45], "Bader_charge": 2.31}, "furthest_move_of_a_host_atom": "O, by 0.41 Å"}}, "from_the_last_filled_level_to_the_first_empty_one_on_the_k-mesh_deep_in_A_deep_in_B_and_at_the_lowest_place_eV": {"about": "The charged sheet bends the bands across this cell, which can narrow these by 1 eV or more, and in a squat cell its images can widen them. So they're neither the crystal's gap nor a lone defect's level.", "r²SCAN+rVV10": [0.1, 0.14, 0.2], "HSE06": [1.39, 1.44, 1.55], "with_the_walls_and_no_defect": {"r²SCAN+rVV10": 2.1, "HSE06": 3.34}}, "structure_in_r²SCAN+rVV10": {"about": "The atoms within 3.9 Å of the defect at the lowest of the wall's places, in Å from it.", "atoms": ["Ce 0.000 0.000 0.000", "O 0.286 2.058 0.370", "O 0.315 -0.662 -2.003", "O -0.288 -1.364 1.622", "O -2.277 -0.015 -0.038", "O 2.450 -0.034 0.000", "Zn -2.359 -1.306 1.516", "Zn 2.364 -0.654 -1.927", "Zn 2.479 1.927 0.375", "Zn -0.373 3.179 -1.133", "Zn -0.386 -2.507 -2.280", "Zn 0.315 -3.190 1.176", "Zn 0.392 2.479 2.343", "Zn -0.380 0.651 -3.370", "Zn 0.357 -0.664 3.404", "Zn -2.971 1.818 0.297", "Zn 2.903 -1.312 1.527", "Zn -2.984 -0.633 -1.832", "O 0.249 -3.557 -0.752", "O 0.266 2.421 -2.814", "O -0.295 1.163 3.555"]}, "notes_on_the_results": {"doubts": ["In r²SCAN+rVV10 the filled and empty levels of one structure lie only 0.04 eV apart, so its charges may not be where they are named.", "In r²SCAN the filled and empty levels of one structure lie only 0.04 eV apart, so its charges may not be where they are named.", "In PBEsol the filled and empty levels of one structure lie only 0.04 eV apart, so its charges may not be where they are named.", "In LDA the filled and empty levels of one structure lie only 0.04 eV apart, so its charges may not be where they are named."]}, "run_times": ["r²SCAN+rVV10 relaxation of the unit cell in our DFT code, with starts or steps proposed by the learned potential PET-MAD, and its Berry phases (4 atoms): 22 s on 8 vCPUs (AMD EPYC).", "r²SCAN+rVV10 relaxations and elastic bands of a clean wall in our DFT code, with starts or steps proposed by the learned potential PET-MAD (108 atoms): 1,025 s on 8 vCPUs (AMD EPYC).", "r²SCAN+rVV10 single points in our DFT code, with a search for lower electronic states (108 atoms): 145 s on 8 vCPUs (AMD EPYC).", "r²SCAN+rVV10 relaxations and elastic bands of the clean wall in the defect's cell, in our DFT code, with starts or steps proposed by the learned potential PET-MAD (216 atoms): 2,469 s on 32 vCPUs (AMD EPYC).", "r²SCAN+rVV10 relaxations of the defect with the wall at one place, in our DFT code, with starts or steps proposed by the learned potential PET-MAD, 10 runs (216 atoms): 232 to 771 s each on 16 vCPUs (AMD EPYC, Intel Xeon).", "r²SCAN+rVV10 relaxations in our DFT code, where the defect's forms at the wall's places differed, from each other's (216 atoms): 753 s on 16 vCPUs (Intel Xeon).", "r²SCAN+rVV10 elastic bands of one step of the wall, in our DFT code, with starts or steps proposed by the learned potential PET-MAD, 7 runs (216 atoms): 1,617 to 4,779 s each on 16 vCPUs (AMD EPYC, Intel Xeon).", "r²SCAN+rVV10 single points in our DFT code, with a search for lower electronic states, 2 runs (216 atoms): 410 to 14,498 s each on 16 vCPUs (AMD EPYC).", "r²SCAN relaxation of the unit cell in our DFT code, with starts or steps proposed by the learned potential PET-MAD, and its Berry phases (4 atoms): 23 s on 8 vCPUs (AMD EPYC).", "r²SCAN single points in our DFT code, with a search for lower electronic states, 2 runs (216 atoms): 437 to 5,606 s each on 16 vCPUs (AMD EPYC, Intel Xeon).", "PBEsol relaxation of the unit cell in our DFT code, with starts or steps proposed by the learned potential PET-MAD, and its Berry phases (4 atoms): 19 s on 8 vCPUs (AMD EPYC).", "PBEsol single points in our DFT code, with a search for lower electronic states, 2 runs (216 atoms): 432 to 4,894 s each on 16 vCPUs (Intel Xeon).", "LDA relaxation of the unit cell in our DFT code, with starts or steps proposed by the learned potential PET-MAD, and its Berry phases (4 atoms): 22 s on 8 vCPUs (AMD EPYC).", "LDA single points in our DFT code, with a search for lower electronic states, 2 runs (216 atoms): 385 to 4,815 s each on 16 vCPUs (AMD EPYC, Intel Xeon).", "HSE06 relaxation of the unit cell in our DFT code, with starts or steps proposed by the learned potential PET-MAD (4 atoms): 25 s on 8 vCPUs (AMD EPYC).", "HSE06 single points in our DFT code, with a search for lower electronic states (216 atoms): 5,694 s on 32 vCPUs (AMD EPYC).", "HSE06 single points in our DFT code, with a search for lower electronic states (216 atoms): 599 s on one H100."]}